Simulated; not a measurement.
{"formula": "CsTl(SO4)2", "space_group": "R-3", "property": "electric field gradients and quadrupole couplings", "method": {"name": "r²SCAN", "program": "dft", "known_error": "In our tests on 74 crystals, 83 quadrupole couplings of various elements lay typically 10% from the measured ones, and within 25% four times in five, though small ones can be far off."}, "notes": ["The gradients are for atoms at rest. Vzz is the tensor's principal value of largest size. A coupling is the size of eQVzz/h, for the isotope's tabulated quadrupole moment Q (Stone, IAEA, INDC(NDS)-0833, 2021). A site's number counts its element's sites in the structure's order.", "Spin–orbit coupling is left out, which can move the gradients at and beside Tl. In our tests it moved some heavy elements' by next to nothing, and Bi's in Bi₂Se₃ by over half.", "We haven't compared a gradient at Tl with measurement, so the known error doesn't cover it.", "The remaining notes are on the crystal's structure and ground state.", "The gap in r²SCAN is typically 20 to 30% too narrow, by our tests."], "structure": {"cell": {"a": 5.018, "c": 26.67}, "sites": [["Cs", "3a", 0, 0, 0], ["Tl", "3b", 0, 0, 0.5], ["S", "6c", 0, 0, 0.2355], ["O", "6c", 0, 0, 0.29], ["O", "18f", 0.0034, 0.282, 0.2166]], "relaxed_in": "r²SCAN", "starting_structure": "a calculated one from the Alexandria database"}, "values": {"sites": {"Cs": {"Vzz_1e21_V_per_m2": 5.92, "asymmetry": 0.0, "isotope": "133Cs", "quadrupole_coupling_size_MHz": 0.491, "highest_NQR_line_MHz": 0.105}, "Tl": {"Vzz_1e21_V_per_m2": -3.04, "asymmetry": 0.0}, "S": {"Vzz_1e21_V_per_m2": -2.65, "asymmetry": 0.0, "isotope": "33S", "quadrupole_coupling_size_MHz": 4.45, "highest_NQR_line_MHz": 2.22}, "O1": {"Vzz_1e21_V_per_m2": 12.8, "asymmetry": 0.0, "Vzz_axis": "along c (towards a neighbouring S)", "isotope": "17O", "quadrupole_coupling_size_MHz": 7.9, "highest_NQR_line_MHz": 2.37}, "O2": {"Vzz_1e21_V_per_m2": 14.5, "asymmetry": 0.38, "Vzz_axis": "towards a neighbouring S", "isotope": "17O", "quadrupole_coupling_size_MHz": 8.98, "highest_NQR_line_MHz": 2.62}}}, "ground_state": {"method": "r²SCAN", "program": "dft", "energy_above_hull_meV_per_atom": 0, "magnetic_order": "none"}, "notes_on_the_results": {"notes": ["By Löwdin's projections, O1's p orbital along the axis of Vzz holds 1.44 electrons, and the two across it 1.75 each on average; O2's p orbital along the axis of Vzz holds 1.42 electrons, and the two across it 1.78 each on average. These counts move charge from anions to cations, so they compare only between sites with like neighbours, and to about 0.03 electron. In our tests such counts followed large changes of a gradient, but not always those of about 10%."]}, "run_times": {"this_property": ["r²SCAN single point with electric field gradients (12 atoms, 242 k-points): 23 s on 4 vCPUs (Intel Xeon).", "r²SCAN single point (12 atoms, 242 k-points): 27 s on 4 vCPUs (Intel Xeon).", "Together these used 3.3 vCPU-minutes."]}}